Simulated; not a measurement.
{"formula": "Cd2CP2O6Cl2·5H2O", "space_group": "P-1", "property": "band gap under pressure", "method": {"name": "r²SCAN+rVV10, from cells of slightly less and more volume with the shape and atoms relaxed, at 0 K", "program": "dft", "known_error": "In our tests of r²SCAN on nine mostly stiff crystals without moments, the gap's dE/d ln V was on average 1.0 eV from the measured one and its dE/dP 7 meV per GPa, though a soft crystal's error per GPa can be many times that."}, "notes": ["Its molecules, chains or layers are only weakly bound to one another, so the modulus, and any slope per GPa, is rough.", "The remaining notes are on the crystal's structure and ground state.", "The gap in r²SCAN+rVV10 is typically 20 to 30% too narrow, by our tests."], "structure": {"cell": {"a": 5.639, "b": 9.442, "c": 12.225, "alpha": 77.09, "beta": 82.26, "gamma": 74.2}, "sites": [["Cd", "2i", 0.1321, 0.079, 0.2514], ["Cd", "2i", 0.2594, 0.3931, 0.9234], ["H", "2i", 0.0642, 0.8267, 0.963], ["H", "2i", 0.1267, 0.175, 0.6141], ["H", "2i", 0.2469, 0.7428, 0.8771], ["H", "2i", 0.2065, 0.279, 0.5023], ["H", "2i", 0.2229, 0.8541, 0.5644], ["H", "2i", 0.2656, 0.0493, 0.4639], ["H", "2i", 0.3798, 0.7954, 0.6703], ["H", "2i", 0.3912, 0.9376, 0.8793], ["H", "2i", 0.4565, 0.91, 0.4242], ["H", "2i", 0.5179, 0.0621, 0.8942], ["C", "2i", 0.159, 0.5574, 0.265], ["P", "2i", 0.1351, 0.7515, 0.1807], ["P", "2i", 0.3021, 0.401, 0.1889], ["O", "2i", 0.0463, 0.232, 0.9063], ["O", "2i", 0.0395, 0.8547, 0.2644], ["O", "2i", 0.1432, 0.8434, 0.8852], ["O", "2i", 0.1216, 0.421, 0.0998], ["O", "2i", 0.2133, 0.8154, 0.6454], ["O", "2i", 0.2402, 0.1771, 0.5443], ["O", "2i", 0.2802, 0.9641, 0.4265], ["O", "2i", 0.3218, 0.2561, 0.2751], ["O", "2i", 0.3917, 0.759, 0.1272], ["O", "2i", 0.4463, 0.5789, 0.8639], ["O", "2i", 0.4498, 0.0411, 0.1166], ["Cl", "2i", 0.1509, 0.4579, 0.6873], ["Cl", "2i", 0.3171, 0.5311, 0.3886]], "relaxed_in": "r²SCAN+rVV10", "starting_structure": "a measured one from the Crystallography Open Database"}, "values": {"gap_slope_with_pressure_meV_per_GPa": 49.5, "gap_slope_with_log_volume_eV": -1.37, "least_direct_gap_slope_with_log_volume_eV": -1.99, "hydrostatic_bulk_modulus_GPa": 27.7}, "ground_state": {"method": "r²SCAN+rVV10", "program": "dft", "energy_above_hull_meV_per_atom": 144, "band_gap_eV": 4.49, "magnetic_order": "none"}, "notes_on_the_results": {"notes": ["With 2% less and more volume (steps of 0.02 in ln V), and the shape and atoms relaxed, the pressure changes by +0.56 and −0.55 GPa, which is a bulk modulus of 27.7 GPa. Each 1% of volume changes a by 0.24%, b by 0.30% and c by 0.30%, and the angles too.", "The r²SCAN+rVV10 gap changes by +25 meV when squeezed and by −30 meV when stretched, so dE/d ln V is −1.37 eV and dE/dP is 49.5 meV per GPa.", "The least direct gap changes by +38 meV when squeezed and by −41 meV when stretched, so its dE/d ln V is −1.99 eV and its dE/dP is 71.7 meV per GPa."]}, "run_times": {"this_property": ["r²SCAN+rVV10 relaxation in a fixed cell, 11 runs (56 atoms, 80 k-points): from 37 s (4 steps) to 4.7 min (7 steps) on 16 vCPUs, summing to 25 min.", "r²SCAN+rVV10 single point with band energies, 3 runs (56 atoms, 20 k-points, bands at 50 k-points): 40 to 48 s each on 16 vCPUs (Intel Xeon), summing to 2.1 min.", "Together these used 7.2 vCPU-hours."]}}